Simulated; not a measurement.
{"formula": "RuSbAs", "space_group": "Pmn2_1", "property": "refractive index and optical absorption", "method": {"name": "r²SCAN by independent particles, moved to HSE06's gap, without excitons, local fields, phonons or spin–orbit coupling", "program": "dft", "known_error": "In our tests on 54 crystals with direct gaps over 1.2 eV, it missed the refractive index measured below the gap by 3% on average, while Abbe numbers were about a quarter too high, and absorption near the edge was often only half the measured."}, "notes": ["If p, d or f levels of Sb form a band edge, spin–orbit coupling mixes them, which can brighten a weak or forbidden transition, though not one that parity forbids, and can shrink the spread between polarisations.", "The onsets share the error of HSE06's gap. In our tests on 13 compounds of Ru, Rh or Os without moments, to which it gave under 2.3 eV, HSE06's gap was always wider than the measured one, by 0.35 eV on average.", "Coordinates of k are in the reciprocal axes of the conventional cell."], "caution": "Some of these results are doubtful; see the notes after them.", "values": {"refractive_index_at_long_wavelengths": 4.37, "electronic_permittivity": 19.1, "refractive_index_at_589_nm": 4.77, "refractive_index_at_589_nm_by_polarisation": {"along a": 4.5, "along b": 4.94, "along c": 4.88}, "birefringence_at_long_wavelengths": 0.619, "birefringence_at_589_nm": 0.434, "abbe_number": null, "onset_of_direct_absorption_at_1_per_μm_eV": 1.21, "onset_above_band_gap_eV": 0.44, "onset_of_direct_absorption_at_10_per_μm_eV": 1.43, "direct_absorption_at_589_nm_per_μm": 22, "efficiency_of_an_ideal_solar_cell_0.5_μm_thick_by_direct_absorption_percent": 17.4}, "structure": {"cell": {"a": 3.117, "b": 5.703, "c": 6.463}, "sites": [["Ru", "2a", 0, 0.2298, 0], ["Sb", "2a", 0, 0.4205, 0.369], ["As", "2a", 0, 0.066, 0.6432]], "relaxed_in": "r²SCAN", "starting_structure": "a calculated one from the Open Quantum Materials Database"}, "ground_state": {"method": "r²SCAN", "program": "dft", "energy_above_hull_meV_per_atom": 23, "magnetic_order": "none"}, "notes_on_the_results": {"notes": ["Every transition is moved up by 0.34 eV, which makes the least direct gap 1.18 eV, as in HSE06. The band gap in HSE06 is 0.77 eV, and without phonons nothing is absorbed between the two.", "The transition across r²SCAN's least direct gap, at a point near k = (0.25, 0, 0.32), is weak: its Kane energy 2|p|²/m is 0.04 eV, as a mean over polarisations (0.00 along a, 0.11 along b and 0.00 along c). The first transition at that point whose mean Kane energy is 1 eV or more lies 1.86 eV higher.", "Some polarisation reaches 1 per μm at 1.19 eV, and at 1.37 eV all of them do, a spread of 0.17 eV. By axis, it is first reached at 1.34 eV along a, 1.37 eV along b and 1.19 eV along c.", "Up to 8 eV, the mean ε₂, smoothed, has peaks of 11 at 1.6 eV and 30 at 3.9 eV.", "Light of 589 nm lies above the direct gap, so the index there is the real part of a complex one, which we haven't tested and which can change fast with the wavelength. The mean index rises by 0.2596 from 656 to 486 nm, for an Abbe number of 14.5, which doesn't count, since the crystal absorbs at or near those wavelengths.", "Sunlight (AM1.5G) offers 56.3 mA/cm² above the band gap of 0.77 eV, of which a film 500 nm thick on a mirror, with no reflection at its front, absorbs 39.4 by direct transitions. With only the radiative loss of a perfect absorber with that gap, a film's efficiency would be 17.4%. With so indirect a gap a real film also absorbs with a phonon's help, as silicon does, and could be far more efficient.", "Spin–orbit coupling, which is left out, narrows the band gap by 0.05 eV, but hardly changes the least direct one.", "The remaining notes are on the crystal's structure and ground state.", "In r²SCAN, a gap as narrow as this crystal's is often half the real one, or less."]}, "run_times": {"this_property": ["HSE06 single point with band energies (6 atoms, 180 k-points, bands at 11 k-points): 41 s on 16 vCPUs (AMD EPYC).", "r²SCAN single point with independent-particle optics, 2 runs (6 atoms, 270 k-points): 25 s (1 k-point for the optics, 20 empty bands) and 7.5 min (34 empty bands) on 4 vCPUs (AMD EPYC).", "Together these used 42 vCPU-minutes."]}}